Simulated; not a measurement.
{"step": "C2H2* → CHC* + H*", "face": "Ni₂Al₃(10-11)", "about": "Part of a network of reactions for the thermal atomic layer deposition of Ni2Al3 on itself. The slab was cut from the crystal at rev-vdW-DF2's lattice (a = 4.023, c = 4.895 Å), and is 8.5 Å thick, with its lowest 56% of atoms held and Al outermost. In rev-vdW-DF2 it had the lowest surface energy of 27 endings of 9 low-index faces that aren't polar, each in its smallest cell, at chemical potentials midway between those of the film's equilibria with its two neighbouring solids. In rev-vdW-DF2's tests of this slab with Cl, CO and an adatom, a finer k-mesh than the energies' moved an energy of adsorption by up to 0.01 eV (0.9%), a wider cell (where the site was the same) by 0.01 eV (0.9%), and more held layers by 0.04 eV (2.9%), where the percentages are of those energies' mean size.", "method": "Plane-wave PAW DFT in our DFT code. rev-vdW-DF2 made the structures and vibrations, from starts that learned potentials proposed, and r²SCAN+rVV10, optB88-vdW and RPBE are single points on those structures. optB88-vdW is close kin to rev-vdW-DF2, so their agreement shows little, and RPBE has no dispersion, so it binds large fragments too weakly. A star marks what is adsorbed. Each fragment is alone in its cell on a clean face, where a film that grows is crowded and rough. Energies are electronic, with no zero-point energy unless they say so. The slab is Al60Ni30, with its lowest 50 atoms held, in a cell of 1.21 nm² by 25 Å, with a dipole correction. Its k-mesh is 2×2 shifted for structures and 3×3 for energies, which are extrapolated from a Gaussian smearing of 0.2 eV. Each energy had a search for lower electronic states. rev-vdW-DF2's also tested for a magnet, and the other methods have spin only where it found one. Wavenumbers are with the slab held still, so by the reduced mass the stretch of a bond to one of its atoms is too low, by up to about half where that atom is much the lighter. Reactants and products are each at their lowest found, and apart, from runs that aren't among those timed here. Free molecules and solids were relaxed in rev-vdW-DF2 too, in cells and meshes of their own, and each method has one cutoff for them and the slab. Atoms count as bonded within 1.22 times the sum of their covalent radii plus 0.1 Å, and hollows of different stacking aren't told apart.", "search": "The learned potential PET-MAD began 18 scans and 40 guesses with the bonds half made, and refined the lowest, which it also tried at 24 other places. Another learned potential climbed from 32 copies of the lowest tops. DFT tried 3 of the lowest paths, and a lower one may exist. Moves between sites and conformers are taken to be faster than the step. One calculator jumped between all these structures, which is the likely cause of any warning on its trajectory's energy.", "known_errors": ["Against 15 barriers of small molecules on Ru, Rh, Ir and NiAl, derived from measurements (three are those of functionals that match molecular beams, one of them RPBE), the mean absolute error was 0.41 eV (46% of the mean size) in rev-vdW-DF2, 0.50 (55%) in r²SCAN+rVV10, 0.35 (39%) in optB88-vdW and 0.16 (18%) in RPBE. On average rev-vdW-DF2 put the 7 from the gas 0.56 eV (77%) too low, the 5 splittings on the surface 0.29 eV (31%) too low and the 3 recombinations 0.28 eV (22%) too high. In rev-vdW-DF2, 29 differences between them of over 0.2 eV (0.87 on average) were 58% off, and 86% had the right sign. So rev-vdW-DF2 missed our pass mark (0.2 eV and 25%, with differences under 50% off and 85% right in sign). RPBE met it. Trends between faces are barely tested. No measured case had a halogen, a precursor or a large ligand, or was on Mo or a silicide.", "A random 162 steps were searched again on PET-MAD alone, about three times as hard and from another seed. In rev-vdW-DF2 its top was over 0.1 eV lower (about 14% of a typical barrier) in 24, and that much higher in 11. Only 10 of the lower ones were converged saddles that lead to the products, and those were at most 0.5 eV lower.", "As a test of the program alone, VASP made r²SCAN+rVV10 single points on the same structures for 1099 steps of smaller fragments without spin. Its barriers differed from our DFT code's by a mean 0.004 eV (0.6% of their mean size), and by at most 0.03."], "outcome": "The top is a saddle that was converged on DFT's forces, with a negative curvature along its mode. DFT relaxations from its two sides gave the structures before and after it. Those could stop at 0.05 eV/Å, so either may be a shelf and no true minimum.", "top_above_the_reactants_eV": {"rev-vdW-DF2": 1.6, "r²SCAN+rVV10": 1.61, "optB88-vdW": 1.6, "RPBE": 1.63, "range": "0.03 eV, 2% of their mean size (0.01 eV without RPBE)"}, "top_above_the_free_molecule_eV": {"rev-vdW-DF2": -1.31, "r²SCAN+rVV10": -1.48, "optB88-vdW": -1.35, "RPBE": -0.65, "range": "0.83 eV, 69% of their mean size (0.17 eV without RPBE)", "signs": "agree"}, "reaction_energy_eV": {"rev-vdW-DF2": 0.66, "r²SCAN+rVV10": 0.63, "optB88-vdW": 0.65, "RPBE": 0.62, "range": "0.04 eV, 6% of their mean size (0.03 eV without RPBE)", "signs": "agree"}, "rates": {"about": "By transition-state theory, at kT/h over the highest in free energy of the top and the two sides, with no tunnelling, diffusion or count of equivalent paths. Where two fragments meet, a constant is per site, and is to be multiplied by both coverages. The adsorbate's atoms vibrate harmonically on a rigid slab, with imaginary modes and those under 50 cm⁻¹ raised to that, which understates the entropy of what is loosely bound.", "°C": [200, 300, 400], "forward": {"rev-vdW-DF2_zero_point_change_to_the_top_eV": -0.15, "rev-vdW-DF2_prefactor_over_the_top_at_300_°C_per_s": "1.3e+13", "log10_rate_constant_per_s": {"rev-vdW-DF2": [-2.4, 0.4, 2.4], "r²SCAN+rVV10": [-2.5, 0.3, 2.2], "optB88-vdW": [-2.4, 0.4, 2.3], "RPBE": [-2.7, 0.1, 2.1], "range": [0.3, 0.3, 0.3], "range_without_RPBE": [0.1, 0.1, 0.2]}}, "backward": {"rev-vdW-DF2_zero_point_change_to_the_top_eV": -0.03, "rev-vdW-DF2_prefactor_over_the_top_at_300_°C_per_s": "5.9e+12", "log10_rate_constant_per_s": {"rev-vdW-DF2": [3.1, 4.8, 6.0], "r²SCAN+rVV10": [2.6, 4.4, 5.7], "optB88-vdW": [2.9, 4.6, 5.8], "RPBE": [2.3, 4.1, 5.4], "range": [0.8, 0.7, 0.6], "range_without_RPBE": [0.5, 0.4, 0.3]}}, "from_the_gas": {"about": "Of an ideal gas that is trapped at every collision, and then either leaves or takes this step, on 15 sites a nm².", "collisions_per_site_and_s_at_10_Pa": [16000.0, 14000.0, 13000.0], "log10_chance_per_collision": {"rev-vdW-DF2": [0.0, 0.0, 0.0], "r²SCAN+rVV10": [0.0, 0.0, 0.0], "optB88-vdW": [0.0, 0.0, 0.0], "RPBE": [0.0, 0.0, 0.0], "range": [0.0, 0.0, 0.0], "range_without_RPBE": [0.0, 0.0, 0.0]}}}, "in_rev-vdW-DF2": {"apart": {"C2H2*": "C to 2 Al (×2)", "CHC*": "C to 3 Al; C to 2 Al", "H*": "H to 1 Al"}, "along_the_path": {"before": {"eV_against_the_top_on_the_structures_mesh": -1.54, "parting_C3–H4_Å": 1.1, "bonded": "C to 2 Al (×2)"}, "top": {"eV_against_the_top_on_the_structures_mesh": 0.0, "parting_C3–H4_Å": 1.86, "bonded": "C to 2 Al; C to 3 Al; H to 1 Al"}, "after": {"eV_against_the_top_on_the_structures_mesh": -0.28, "parting_C3–H4_Å": 2.75, "bonded": "C to 2 Al; C to 3 Al; H to 1 Al"}}, "at_the_top": {"bonds_to_the_slab_Å": {"C1–Al(s)": [2.02, 2.07], "C3–Al(s)": [1.95, 2.1, 2.35], "H4–Al(s)": [1.68]}, "own_bonds_Å": {"C1–H2": 1.1, "C1–C3": 1.4}, "bader_charge_e": -2.82, "bader_charges_e": {"C1": -1.08, "H2": 0.04, "C3": -1.27, "H4": -0.51}, "work_function_eV": {"clean": 3.87, "with_it": 4.06}, "largest_move_of_a_slab_atom_Å": 0.24, "wavenumbers_cm-1": "689i 284 309 407 448 474 584 725 1003 1232 1527 2930", "structure_Å": "C1 0.00 0.00 1.52; H2 -0.18 -0.47 2.50; C3 -0.56 1.22 1.11; H4 0.41 2.67 1.73; Al(s) 1.49 -0.23 0.17; Al(s) -1.20 -0.75 0.01; Al(s) -2.04 1.97 0.07; Al(s) 0.66 2.57 0.08"}}, "notes": ["No barrier was sought between the gas and its adsorbed state."], "run_times": ["a search for a fragment's poses with the learned potential PET-MAD (94 atoms): 139 s on 16 vCPUs (Intel Xeon).", "a search for a step's saddles with the learned potential PET-MAD (94 atoms): 960 s on 16 vCPUs (AMD EPYC).", "rev-vdW-DF2 search for a saddle and its ends in our DFT code, with the learned potential PET-MAD choosing the steps, 2 runs (94 atoms): 546 to 596 s each on 16 vCPUs (AMD EPYC).", "rev-vdW-DF2 relaxation of a slab in our DFT code (90 atoms): 31 s on 16 vCPUs (AMD EPYC).", "rev-vdW-DF2 single point on a slab in our DFT code, with a search for lower electronic states, 3 runs (90 to 94 atoms): 43 to 650 s each on 16 vCPUs (AMD EPYC, Intel Xeon).", "r²SCAN+rVV10 single point on a slab in our DFT code, with a search for lower electronic states, 2 runs (90 to 94 atoms): 135 to 284 s each on 16 vCPUs (AMD EPYC, Intel Xeon).", "optB88-vdW single point on a slab in our DFT code, with a search for lower electronic states, 2 runs (90 to 94 atoms): 32 to 50 s each on 16 vCPUs (AMD EPYC).", "RPBE single point on a slab in our DFT code, with a search for lower electronic states, 2 runs (90 to 94 atoms): 42 to 46 s each on 16 vCPUs (AMD EPYC).", "searches for saddles and their ends with a learned potential, and not DFT (94 atoms): 22 s on one shared H100.", "rev-vdW-DF2 force constants of an adsorbate by finite differences in our DFT code (94 atoms): 319 s on 16 vCPUs (AMD EPYC)."]}